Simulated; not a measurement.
{"material": "P2₁/m MoTe₂(001) on Cmcm BaPd(111)", "family": "joints between two conductors", "design": {"substrate": "BaPd", "film": "MoTe2 P2_1/m", "fit": 1}, "method": "One abrupt interface between two stoichiometric slabs in vacuum, at 0 K, with the film strained to the substrate. Indices are on the axes of each space group's standard setting. Each crystal was relaxed beforehand in r²SCAN+rVV10 in VASP. The learned potential PET-MAD ranked its faces and endings, and with D3 chose the arrangement, and but for magnetic metals and some other magnets set the film's thinning and inner displacements and each slab's far face, which DFT holds as they are. r²SCAN+rVV10 in our DFT code (PAW, 480 eV, dipole correction) relaxed up to 6 Å on each side of the interface, and the same atoms of each slab alone, for up to three pairs of endings. The values are those of the pair with the highest work of separation less the cost of its two cuts, which is the potential's less what the bare slabs gain in DFT.", "check_against_measurements": {"summary": "The works were compared with published values for 30 pairs. The 6 pairs of solid elements, whose values rest on estimated surface energies, were 0.27 J/m² off (root mean square), but the 24 of a metal on a carbide, nitride or boride, mostly measured as liquid drops and then raised by 28% (the median by which the solid metals' calculated surface energies exceed their liquids' measured surface tensions), were 1.3 J/m² too high on average, and their differences hardly beat predicting none (1.15 against 1.26 J/m²). The work functions of 41 faces, nearly all of elements, were 0.31 eV off, and 0.11 eV too low on average. Works between other compounds, and the distance, are unchecked. About a fifth of the library was added after this comparison: most of its magnets, ordered alloys and semimetals, every crystal of over 24 atoms, and those with Pr, Nd or a noble gas.", "properties": {"work of separation": {"bar": "missed, with an error in a change of 1.18 J/m², against a bar of 0.45 and 1.44 for predicting no change", "least_change_taken_as_resolved": "1.45 J/m²"}, "contact potential": {"bar": "missed, with an error in a change of 0.41 eV, against a bar of 0.30 and 0.82 for predicting no change", "least_change_taken_as_resolved": "0.45 eV"}}}, "warnings": ["Nothing tests how far the two crystals would react in time, or whether this interface could be grown. Other faces, endings or oxygen contents can give very different values."], "caution": "Some of these results are doubtful; see the notes after them.", "substrate": {"formula": "BaPd", "space_group": "Cmcm", "lattice_lengths_A": [4.395, 11.812, 4.611], "face": "(111)", "cells_in_the_ending": 1, "outer_planes_before_relaxing": "BaPd, BaPd at 1.0 Å", "on_the_relaxed_bare_face": "each element's outermost atom lies at a depth of 0.0 Å for Ba and 0.2 Å for Pd", "bare_work_function_eV": 2.68}, "film": {"formula": "MoTe2", "space_group": "P2_1/m", "lattice_lengths_A": [6.331, 3.497, 14.167], "face": "(001)", "cells_in_the_ending": 1, "outer_planes_before_relaxing": "Te, Te at 0.6 Å, Mo₂ at 2.1 Å", "on_the_relaxed_bare_face": "each element's outermost atom lies at a depth of 0.0 Å for Te and 1.9 Å for Mo", "note": "The lattice lengths are the unstrained crystal's, and the bare levels the strained film's.", "bare_work_function_eV": 4.84}, "fit": "7 cells of MoTe₂(001) on 4 of BaPd(111), with [1-30] along [1-10], in 155.8 Å² and 148 atoms; the film is strained by +3.3% and −2.7% in the plane and −0.5% along its normal", "values": {"work_of_separation_J_per_m2": 0.98, "shortest_distance_across_A": 2.67, "contact_potential_eV": 2.17}, "standard_errors": {"contact_potential_eV": 0.01}, "definitions": {"work_of_separation_J_per_m2": "The energy to part the interface into two relaxed slabs, with the film still strained.", "shortest_distance_across_A": "The shortest distance between an atom of the substrate and one of the film.", "contact_potential_eV": "The film's work function less the substrate's, on the bare faces that join.", "standard_errors": "Rough allowances for tied endings, a field in a slab, charge in r²SCAN's bands or a semimetal's gap on the k-mesh. They aren't statistical, and leave out the method's own error."}, "search": ["the learned potential PET-MAD, with D3's dispersion, relaxed 32 placings of 2 pairs of endings, and has a work of separation of 1.19 J/m² for this one", "BaPd ends, before relaxing and in one cell of its face, in BaPd, BaPd at 1.0 Å", "MoTe₂ ends, before relaxing and in one cell of its face, in Te, Te at 0.6 Å, Mo₂ at 2.1 Å"], "other_endings": ["in the same DFT with MoTe₂ ending in another arrangement of the same planes, which ranks 0.01 J/m² behind: contact potential +2.15 eV and work of separation 0.98 J/m², with a bare work function of 4.83 eV for MoTe₂ and Te–Pd nearest across (its joined cell's furthest atom, of Pd, moved 0.57 Å)", "another pair of endings ties with the first, in this ranking or in the potential's alone, so its values could have come first"], "bonding": "shortest distance across 2.67 Å (Te–Pd, the film's atom first); contacts within 1.17 times their covalent radii and 0.7 Å of both atoms' shortest: Te–Pd 4.5 per nm² at 2.67–3.20 Å, Te–Ba 9.0 per nm² at 3.24–3.79 Å", "structure": {"cell_A": [[-12.603, 0.0, 0.0], [3.236, -12.365, 0.0], [0.0, 0.0, 38.4]], "symbols": "Pd Ba Ba Pd Pd Ba Ba Pd Pd Ba Ba Pd Pd Ba Ba Pd Pd Ba Ba Pd Pd Ba Ba Pd Pd Ba Ba Pd Pd Ba Ba Pd Pd Ba Ba Pd Pd Ba Ba Pd Pd Ba Ba Pd Pd Ba Ba Pd Pd Ba Ba Pd Pd Ba Ba Pd Pd Ba Ba Pd Pd Ba Ba Pd Te Te Mo Mo Te Te Te Te Mo Mo Te Te Te Te Mo Mo Te Te Te Te Mo Mo Te Te Te Te Mo Mo Te Te Te Te Mo Mo Te Te Te Te Mo Mo Te Te Te Te Mo Mo Te Te Te Te Mo Mo Te Te Te Te Mo Mo Te Te Te Te Mo Mo Te Te Te Te Mo Mo Te Te Te Te Mo Mo Te Te Te Te Mo Mo Te Te", "substrate_atoms": 64, "positions_from_the_learned_potential_A": [[-4.73, -3.93, 7.79], [-4.63, -0.68, 7.59], [-1.58, -3.22, 8.29], [1.68, -12.32, 8.55], [-3.13, -1.35, 10.44], [-4.64, -4.25, 10.77], [-6.35, -0.55, 11.35], [-1.57, -3.45, 11.57], [-3.08, -4.75, 13.65], [-2.99, -1.53, 13.67], [-6.31, -4.02, 14.47], [-6.33, -0.69, 14.67], [-1.34, -2.01, 16.47], [-3.1, -4.94, 17.11], [-4.46, -1.13, 17.16], [-6.31, -4.13, 17.99], [0.04, -10.11, 7.79], [0.14, -6.86, 7.59], [-9.41, -9.4, 8.29], [-9.39, -6.14, 8.55], [1.64, -7.53, 10.44], [0.13, -10.43, 10.77], [-1.58, -6.74, 11.35], [-9.41, -9.63, 11.57], [1.69, -10.99, 13.62], [1.69, -7.71, 13.7], [-1.57, -10.18, 14.4], [-1.57, -6.86, 14.65], [-9.33, -8.26, 16.35], [1.88, -11.07, 16.89], [0.03, -7.66, 17.41], [-1.56, -10.43, 17.66], [-11.03, -3.93, 7.79], [-10.93, -0.68, 7.59], [-7.88, -3.22, 8.29], [-4.62, -12.32, 8.55], [-9.43, -1.35, 10.44], [-10.94, -4.25, 10.77], [-0.05, -0.55, 11.35], [-7.87, -3.45, 11.57], [-9.39, -4.78, 13.61], [-9.35, -1.53, 13.81], [-0.04, -4.01, 14.51], [0.11, -0.66, 14.62], [-7.58, -2.2, 16.56], [-9.46, -5.13, 16.91], [-10.79, -1.31, 17.64], [-0.12, -3.94, 17.86], [-6.26, -10.11, 7.79], [-6.16, -6.86, 7.59], [-3.11, -9.4, 8.29], [-3.08, -6.14, 8.55], [-4.66, -7.53, 10.44], [-6.17, -10.43, 10.77], [-7.88, -6.74, 11.35], [-3.1, -9.63, 11.57], [-4.57, -10.98, 13.58], [-4.56, -7.69, 13.78], [-7.75, -10.2, 14.28], [-7.79, -6.87, 14.54], [-3.0, -8.25, 16.57], [-4.48, -11.16, 17.12], [-6.37, -7.36, 17.45], [-7.69, -10.35, 17.28], [-10.01, -8.56, 30.81], [2.59, -12.08, 30.24], [1.31, -9.98, 28.86], [-10.95, -0.14, 28.66], [-8.98, -10.41, 27.31], [0.43, -8.62, 26.72], [1.79, -10.69, 23.71], [1.77, -7.21, 23.09], [-9.38, -9.26, 21.8], [2.67, -12.22, 21.76], [0.79, -9.12, 20.39], [-8.64, -10.85, 19.76], [-0.6, -3.26, 30.81], [-0.6, -6.78, 30.24], [-1.87, -4.68, 28.86], [1.7, -7.2, 28.66], [0.43, -5.11, 27.31], [-2.75, -3.32, 26.72], [-1.4, -5.69, 23.87], [-1.36, -2.04, 23.4], [-0.3, -4.25, 21.94], [-0.68, -7.08, 21.64], [-2.34, -3.63, 20.26], [0.81, -5.5, 19.85], [-0.55, -10.33, 30.81], [-3.78, -1.48, 30.24], [-1.82, -11.75, 28.86], [-1.48, -1.9, 28.66], [0.48, -12.18, 27.31], [-2.7, -10.39, 26.72], [-4.56, -0.27, 23.93], [-1.38, -9.1, 23.36], [-0.22, -11.26, 21.91], [-3.5, -1.57, 21.82], [-2.33, -10.81, 20.3], [-2.39, -0.19, 19.81], [-3.74, -5.03, 30.81], [-3.73, -8.54, 30.24], [-5.01, -6.45, 28.86], [-1.43, -8.97, 28.66], [-2.71, -6.88, 27.31], [-5.89, -5.09, 26.72], [-4.59, -7.21, 23.63], [-4.54, -3.75, 23.25], [-3.12, -5.73, 21.79], [-3.45, -8.59, 21.69], [-5.58, -5.52, 20.37], [-2.49, -7.24, 19.62], [-3.69, -12.1, 30.81], [-6.92, -3.24, 30.24], [-8.2, -1.15, 28.86], [-4.62, -3.67, 28.66], [-5.89, -1.58, 27.31], [-5.84, -12.15, 26.72], [-7.64, -2.03, 23.95], [-4.49, -10.75, 23.22], [-6.44, -0.58, 21.99], [-6.98, -3.54, 21.81], [-8.7, -0.15, 20.36], [-5.52, -2.1, 20.06], [-6.87, -6.8, 30.81], [-6.87, -10.31, 30.24], [-8.15, -8.22, 28.86], [-4.57, -10.74, 28.66], [-5.84, -8.65, 27.31], [-9.03, -6.85, 26.72], [-7.68, -9.09, 23.87], [-7.73, -5.63, 23.36], [-6.6, -7.76, 21.82], [-6.92, -10.59, 21.78], [-8.69, -7.18, 20.15], [-5.42, -9.24, 19.96], [-10.06, -1.5, 30.81], [-10.06, -5.01, 30.24], [-11.34, -2.92, 28.86], [-7.76, -5.44, 28.66], [-9.03, -3.35, 27.31], [0.39, -1.55, 26.72], [-10.86, -3.76, 23.74], [-10.88, -0.25, 23.42], [-9.41, -2.21, 21.95], [-9.77, -5.01, 21.66], [-11.88, -2.04, 20.66], [-8.67, -3.54, 19.72]], "relaxed_positions_A": [[-4.73, -3.93, 7.79], [-4.63, -0.68, 7.59], [-1.58, -3.22, 8.29], [1.68, -12.32, 8.55], [-3.13, -1.35, 10.44], [-4.64, -4.25, 10.77], [-6.35, -0.55, 11.35], [-1.57, -3.45, 11.57], [-3.1, -4.75, 13.66], [-3.03, -1.51, 13.68], [-6.33, -4.05, 14.47], [-6.29, -0.67, 14.66], [-1.33, -1.96, 16.47], [-3.17, -4.91, 17.2], [-4.45, -1.11, 17.27], [-6.48, -4.06, 18.13], [0.04, -10.11, 7.79], [0.14, -6.86, 7.59], [-9.41, -9.4, 8.29], [-9.39, -6.14, 8.55], [1.64, -7.53, 10.44], [0.13, -10.43, 10.77], [-1.58, -6.74, 11.35], [-9.41, -9.63, 11.57], [1.71, -10.98, 13.61], [1.68, -7.69, 13.69], [-1.56, -10.15, 14.47], [-1.61, -6.87, 14.71], [-9.42, -8.23, 16.38], [1.86, -11.01, 16.93], [-0.03, -7.55, 17.43], [-1.53, -10.4, 17.88], [-11.03, -3.93, 7.79], [-10.93, -0.68, 7.59], [-7.88, -3.22, 8.29], [-4.62, -12.32, 8.55], [-9.43, -1.35, 10.44], [-10.94, -4.25, 10.77], [-0.05, -0.55, 11.35], [-7.87, -3.45, 11.57], [-9.43, -4.75, 13.64], [-9.35, -1.52, 13.77], [-0.08, -4.01, 14.52], [0.12, -0.64, 14.62], [-7.54, -2.18, 16.54], [-9.5, -5.07, 16.94], [-10.76, -1.28, 17.64], [-0.27, -3.8, 18.08], [-6.26, -10.11, 7.79], [-6.16, -6.86, 7.59], [-3.11, -9.4, 8.29], [-3.08, -6.14, 8.55], [-4.66, -7.53, 10.44], [-6.17, -10.43, 10.77], [-7.88, -6.74, 11.35], [-3.1, -9.63, 11.57], [-4.55, -10.98, 13.59], [-4.59, -7.7, 13.81], [-7.76, -10.17, 14.33], [-7.82, -6.87, 14.57], [-3.06, -8.23, 16.69], [-4.47, -11.1, 17.19], [-6.48, -7.35, 17.54], [-7.72, -10.28, 17.44], [-10.29, -8.17, 31.08], [2.32, -11.68, 30.51], [1.04, -9.59, 29.13], [-11.22, 0.26, 28.93], [-9.26, -10.02, 27.58], [0.16, -8.23, 26.99], [1.79, -10.74, 24.06], [1.66, -7.21, 23.25], [-9.63, -9.37, 22.02], [2.64, -12.18, 21.94], [0.69, -9.0, 20.43], [-8.72, -10.82, 19.91], [-0.87, -2.87, 31.08], [-0.87, -6.38, 30.51], [-2.15, -4.29, 29.13], [1.43, -6.81, 28.93], [0.16, -4.72, 27.58], [-3.03, -2.93, 26.99], [-1.53, -5.6, 23.98], [-1.44, -2.04, 23.48], [-0.27, -4.22, 22.08], [-0.76, -6.97, 21.77], [-2.44, -3.61, 20.43], [0.74, -5.43, 19.94], [-0.83, -9.93, 31.08], [-4.06, -1.08, 30.51], [-2.1, -11.35, 29.13], [-1.76, -1.51, 28.93], [0.21, -11.78, 27.58], [-2.98, -9.99, 26.99], [-4.64, -0.15, 23.95], [-1.39, -9.04, 23.46], [0.04, -11.08, 22.08], [-3.58, -1.46, 21.88], [-2.34, -10.82, 20.56], [-2.39, -0.11, 19.93], [-4.01, -4.63, 31.08], [-4.01, -8.15, 30.51], [-5.29, -6.05, 29.13], [-1.71, -8.57, 28.93], [-2.98, -6.49, 27.58], [-6.17, -4.69, 26.99], [-4.62, -7.22, 23.84], [-4.59, -3.7, 23.32], [-3.26, -5.8, 21.93], [-3.54, -8.58, 21.83], [-5.69, -5.46, 20.47], [-2.54, -7.25, 19.74], [-3.96, -11.7, 31.08], [-7.2, -2.85, 30.51], [-8.48, -0.75, 29.13], [-4.9, -3.28, 28.93], [-6.17, -1.19, 27.58], [-6.12, -11.76, 26.99], [-7.78, -2.05, 24.12], [-4.59, -10.76, 23.36], [-6.64, -0.65, 22.13], [-7.06, -3.45, 21.91], [-8.84, -0.15, 20.52], [-5.62, -2.01, 20.14], [-7.15, -6.4, 31.08], [-7.15, -9.91, 30.51], [-8.43, -7.82, 29.13], [-4.85, -10.34, 28.93], [-6.12, -8.25, 27.58], [-9.31, -6.46, 26.99], [-7.81, -9.05, 24.02], [-7.75, -5.61, 23.48], [-6.59, -7.76, 22.03], [-7.04, -10.53, 21.92], [-8.76, -7.18, 20.43], [-5.51, -9.22, 20.08], [-10.34, -1.1, 31.08], [-10.34, -4.62, 30.51], [-11.61, -2.52, 29.13], [-8.04, -5.04, 28.93], [-9.31, -2.95, 27.58], [0.11, -1.16, 26.99], [-10.93, -3.78, 23.97], [-10.92, -0.26, 23.56], [-9.56, -2.29, 22.12], [-9.88, -5.0, 21.83], [-11.97, -1.96, 20.68], [-8.77, -3.56, 19.86]], "largest_force_eV_per_A": 0.066}, "notes_on_the_results": {"warnings": ["MoTe₂ has few states at its Fermi level, which its faces, strain or doping can therefore move, and it's calculated without spin–orbit coupling."]}, "run_times": ["structure search with the learned potential PET-MAD and D3 (148 atoms): 218 s on 16 vCPUs (Intel Xeon).", "r²SCAN+rVV10 relaxation of a slab in our DFT code, 5 runs (64 to 148 atoms): 116 to 2,463 s each on 16 vCPUs (Intel Xeon).", "r²SCAN+rVV10 single point of a slab in our DFT code, 2 runs (148 atoms): 248 to 407 s each on 60 vCPUs (AMD EPYC, Intel Xeon).", "r²SCAN+rVV10 single point of a slab in our DFT code, 3 runs (64 to 84 atoms): 184 to 309 s each on 16 vCPUs (Intel Xeon)."]}